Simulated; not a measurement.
{"formula": "ZnV2O6", "space_group": "Amm2", "property": "orbital make-up of the electronic states", "method": {"name": "r²SCAN, with Löwdin's projections of the states", "program": "our DFT code", "known_error": "In our tests on 61 crystals, our DFT code and VASP agreed within 0.05 eV on a centre and 1 point on a share nine times in ten, but another choice of orbitals often changes a share by 10 to 60% of itself, and typically moves a centre by 0.1 eV, or by 0.3 for an early metal's d and 0.7 for a metal's p."}, "notes": ["Our DFT code projects the states on free atoms' orbitals, made orthogonal by Löwdin's method, and our own script averages over energy, so counts and shares are approximate.", "A shell's centre is the mean energy of the middle 80% of its filled states, over all its element's atoms, and its marks are the means around their 10% and 90% points. Its count includes its share of the bonds, so a formally empty shell has one too.", "What a shell has below the lowest energy that is counted, as in the 2s bands of N, O and F, is left out, so its count can be short.", "In our tests against measurement (in arXiv:1505.05245 and arXiv:2007.11150), r²SCAN put the d states of Zn and Cd 1.6 to 3.2 eV too high.", "Energies are from the valence-band top, and states are counted down to −12 eV, or −17 for Zn 3d. A shell may have gaps between its marks, so its centre is a mean and needn't be a level. Weight in a distant band can pull a mark far out, and the centre too.", "The shares of the highest filled and the lowest empty state are means over any states that are degenerate with them. Those within 0.3 eV can differ, since a flatter band nearby can outweigh that state.", "The rest of the states lies in shells that aren't named, such as most elements' outer s, or in no orbital, as between the atoms. Most metals' empty p shells aren't projected on, so their neighbours' counts and shares take in part of that weight.", "The remaining notes are on the crystal's structure and ground state.", "The gap in r²SCAN is typically 20 to 30% too narrow, by our tests."], "caution": "The crystal's structure or ground state is in some doubt; see the notes after the results.", "values": {"filled_shells": {"Zn 3d": {"electrons_per_atom": 9.9, "centre_eV": -4.28, "lower_mark_eV": -5.3, "upper_mark_eV": -2.0}, "V 3d": {"electrons_per_atom": 2.9, "centre_eV": -3.47, "lower_mark_eV": -5.2, "upper_mark_eV": -2.0}, "O 2p": {"electrons_per_atom": 4.8, "centre_eV": -2.51, "lower_mark_eV": -5.0, "upper_mark_eV": -0.6}}, "shares_within_0.3_eV_of_the_valence_band_top_percent": {"O 2p": 88, "Zn 3d": 9, "V 3d": 2, "the rest": 1}, "shares_within_0.3_eV_of_the_conduction_band_bottom_percent": {"V 3d": 80, "O 2p": 14, "the rest": 6}, "shares_of_the_highest_filled_state_percent": {"O 2p": 90, "Zn 3d": 8, "V 3d": 1, "the rest": 1}, "shares_of_the_lowest_empty_state_percent": {"V 3d": 80, "O 2p": 11, "the rest": 8}}, "structure": {"cell": {"a": 5.144, "b": 5.38, "c": 9.646}, "sites": [["Zn", "2a", 0, 0, 0], ["V", "2a", 0, 0, 0.3695], ["V", "2b", 0.5, 0, 0.4938], ["O", "2a", 0, 0, 0.1995], ["O", "2b", 0.5, 0, 0.6566], ["O", "8f", 0.2426, 0.2236, 0.4341]], "relaxed_in": "r²SCAN", "starting_structure": "a calculated one from the Alexandria database"}, "ground_state": {"method": "r²SCAN", "program": "our DFT code", "energy_above_hull_meV_per_atom": 82, "magnetic_order": "none"}, "notes_on_the_results": {"notes": ["The remaining notes are on the crystal's structure and ground state.", "Another structure of this formula, one from the Materials Project in space group C2/m, lies 77 meV per atom below the crystal."]}, "run_times": {"this_property": ["Our DFT code, r²SCAN single point with density of states (9 atoms, 180 k-points, 1,584-point k-mesh for the density of states): 11 s on 16 vCPUs (AMD EPYC)."]}}